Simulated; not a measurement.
{"formula": "Sc5Ge2Bi2", "space_group": "Cmce", "property": "optical response and colour of a metal", "method": {"name": "r²SCAN", "program": "dft", "known_error": "In our tests on 21 metals, its reflectance near 633 nm missed the measured one by 4 percentage points in the median, but by 19 to 28 in copper, TiN and AuAl₂, and in an earlier test by 38 in VN."}, "notes": ["The spectrum is that of independent particles, without local fields or spin–orbit coupling. The free electrons' damping isn't calculated, but taken as 0.1 eV. The transitions between bands are smeared by 0.1 eV, and their lifetimes, which would smooth peaks and dips, are left out.", "A reflectance is a flat surface's at normal incidence, and the colour is that of its mirror reflection in daylight. They and ε are means over polarisations. The film is free-standing and has that mean ε, and the sunlight is AM1.5G. The sphere is far smaller than the wavelength, and a value for a range is a mean over photon energy.", "The lowest plasmon is taken as the first energy at which ε₁ rises through zero with an ε₂ under 2, or under 5 if that zero is sharp. The strongest peak of energy loss can lie far higher. Over 8 eV ε₁ often grazes zero, so the plasmon can be many eV wide, and another zero could have counted. Its energy hasn't been tested against measurement."], "structure": {"cell": {"a": 14.457, "b": 7.528, "c": 7.542}, "sites": [["Sc", "4a", 0, 0, 0], ["Sc", "16g", 0.1206, 0.1585, 0.3404], ["Ge", "8f", 0, 0.1436, 0.6416], ["Bi", "8d", 0.2061, 0, 0]], "relaxed_in": "r²SCAN", "starting_structure": "a calculated one from the Alexandria database"}, "values": {"unscreened_plasma_energy_of_free_electrons_eV": 1.54, "least_unscreened_plasma_energy_over_polarisations_eV": 1.0, "polarisation_of_plasmon_and_onset": "along b", "lowest_plasmon_eV": 15.62, "interband_onset_eV": null, "reflectance_percent": {"450 nm": 41, "550 nm": 44, "633 nm": 45, "650 nm": 45}, "permittivity_at_633_nm": {"ε1": 6.2, "ε2": 16}, "interband_ε2": {"0.5 eV": 24, "0.75 eV": 22, "1 eV": 22, "1.25 eV": 21, "1.5 eV": 20, "2 eV": 16, "3 eV": 13, "5 eV": 10}, "colour_CIELAB": {"L*": 72, "a*": 1, "b*": 2, "C*": 2}, "sunlight_absorbed_by_an_opaque_piece_percent": 53, "daylight_through_a_10_nm_film_percent": 30, "width_of_hyperbolic_range_eV": 0.0, "absorption_of_a_small_sphere_in_water_um2_per_um3": {"400 to 700 nm": 13, "700 to 1350 nm": 5.0}, "mean_interband_ε2_from_800_to_2500_nm": 21}, "ground_state": {"method": "r²SCAN", "program": "dft", "energy_above_hull_meV_per_atom": 0, "magnetic_order": "none"}, "notes_on_the_results": {"notes": ["The free electrons' plasma energy is 1.54 eV (1.0 along a, 1.8 along b and 1.7 along c). The plasmon is given for light polarised along b, where the crystal conducts best. That polarisation's ε₁ first rises through zero at 0.51 eV, but with an ε₂ of 21 that is too damped to count as a plasmon. The lowest zero that is sharp, or has little loss, is the plasmon at 15.62 eV.", "For light polarised along b, the ε₂ of the transitions between bands is already over 1 at 0.3 eV, the lowest energy that is looked at, so no onset is given. A clear window, in which it stays under 1 just above the plasmon, is looked for only where the plasmon lies under 5 eV.", "At 633 nm, depending on the polarisation, it reflects 50% along a, 43% along b and 42% along c, a contrast of 9 points by the unrounded values.", "The absorption of a small sphere of it in water has no strong, clear peak between 0.5 and 5 eV, but rises to 51 μm² per μm³ by 5 eV. The sphere's plasmon needs ε₁ near −3.5 and a small ε₂.", "From 4.18 eV to 4.59 eV, ε₁ is negative for one polarisation and positive for another, and that is the widest of several such stretches. But to count as hyperbolic it has to be larger in size than ε₂ in both, and no such range is 0.05 eV wide. Within that stretch it comes nearest at 4.41 eV, where ε is 0.95 + 12i along a, −0.44 + 11i along b and −0.91 + 11i along c."]}, "run_times": {"this_property": ["r²SCAN single point with independent-particle optics (18 atoms, 144 k-points, 36-point k-mesh for the optics, 279 bands, k·p interpolation between the k-points): 60 s on 16 vCPUs (Intel Xeon)."]}}